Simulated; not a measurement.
{"formula": "Na2CdZn2O4", "space_group": "C2/m", "property": "orbital make-up of the electronic states", "method": {"name": "r²SCAN, with Löwdin's projections of the states", "program": "our DFT code", "known_error": "In our tests on 61 crystals, our DFT code and VASP agreed within 0.05 eV on a centre and 1 point on a share nine times in ten, but another choice of orbitals often changes a share by 10 to 60% of itself, and typically moves a centre by 0.1 eV, or by 0.3 for an early metal's d and 0.7 for a metal's p."}, "notes": ["Our DFT code projects the states on free atoms' orbitals, made orthogonal by Löwdin's method, and our own script averages over energy, so counts and shares are approximate.", "A shell's centre is the mean energy of the middle 80% of its filled states, over all its element's atoms, and its marks are the means around their 10% and 90% points. Its count includes its share of the bonds, so a formally empty shell has one too.", "What a shell has below the lowest energy that is counted, as in the 2s bands of N, O and F, is left out, so its count can be short.", "In our tests against measurement (in arXiv:1505.05245 and arXiv:2007.11150), r²SCAN put the d states of Zn and Cd 1.6 to 3.2 eV too high.", "Energies are from the valence-band top, and states are counted down to −12 eV, or −17 for Cd 4d and Zn 3d. A shell may have gaps between its marks, so its centre is a mean and needn't be a level. Weight in a distant band can pull a mark far out, and the centre too.", "The shares of the highest filled and the lowest empty state are means over any states that are degenerate with them. Those within 0.3 eV can differ, since a flatter band nearby can outweigh that state.", "The remaining notes are on the crystal's structure and ground state.", "The gap of an oxide of Zn, Cd, In or tetravalent Sn in r²SCAN is often half the real one."], "caution": "Some of these results are doubtful; see the notes after them.", "structure": {"cell": {"a": 10.965, "b": 3.289, "c": 8.233, "beta": 125.98}, "sites": [["Na", "4i", 0.1865, 0, 0.8024], ["Cd", "2a", 0, 0, 0], ["Zn", "4i", 0.3673, 0, 0.6334], ["O", "4i", 0.2369, 0, 0.3401], ["O", "4i", 0.432, 0, 0.129]], "relaxed_in": "r²SCAN", "starting_structure": "a calculated one from the Alexandria database"}, "values": {"filled_shells": {"Cd 4d": {"electrons_per_atom": 9.9, "centre_eV": -6.82, "lower_mark_eV": -7.1, "upper_mark_eV": -5.2}, "Zn 3d": {"electrons_per_atom": 9.9, "centre_eV": -5.08, "lower_mark_eV": -5.7, "upper_mark_eV": -2.9}, "O 2p": {"electrons_per_atom": 5.3, "centre_eV": -2.14, "lower_mark_eV": -5.3, "upper_mark_eV": -0.5}}, "shares_within_0.3_eV_of_the_valence_band_top_percent": {"O 2p": 86, "Cd 4d": 6, "Zn 3d": 6, "the rest": 2}, "shares_within_0.3_eV_of_the_conduction_band_bottom_percent": {"O 2p": 15, "Zn 3d": 3, "the rest": 82}, "shares_of_the_highest_filled_state_percent": {"O 2p": 88, "Cd 4d": 8, "Zn 3d": 3, "the rest": 1}, "shares_of_the_lowest_empty_state_percent": {"O 2p": 10, "Zn 3d": 3, "Cd 4d": 1, "the rest": 87}}, "ground_state": {"method": "r²SCAN", "program": "our DFT code", "energy_above_hull_meV_per_atom": 24, "magnetic_order": "none"}, "notes_on_the_results": {"notes": ["The rest of the states lies in shells that aren't named, such as most elements' outer s, or in no orbital, as between the atoms. At the conduction-band bottom it is so large that the named shells are a poor description. Most metals' empty p shells aren't projected on, so their neighbours' counts and shares take in part of that weight."]}, "run_times": {"this_property": ["Our DFT code, r²SCAN single point with density of states (9 atoms, 8×8×8 k-mesh, 18×18×18 k-mesh for the density of states): 95 s on 16 vCPUs (Intel Xeon)."]}}